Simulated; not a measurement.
{"formula": "K2IrBr2Cl4", "space_group": "I4/mmm", "property": "magnetic ground state among collinear orders", "method": {"name": "r²SCAN+rVV10", "program": "The DFT code, and the DFT code for spin–orbit coupling, in r²SCAN's locally collinear form", "known_error": "On oxides and halides that come out as metals without a U in our tests, it told rightly whether a magnet has a net moment or is an antiferromagnet in 25 of 44, and gave moments to 32 of 38 that have no magnetic order. Its competing phases and elements may have used any of our builds. Put on one zero, their energies agreed within 0.13 meV per atom in nine of ten, but about one magnetic run in fifty ended in another state."}, "notes": ["The moments are spins alone, and a site's is that within a sphere whose radius is about 0.4 of its atom's shortest bond. That holds only a third to three quarters of a 4d or 5d ion's spin.", "The values with spin–orbit coupling rest on a further run, with no atom moved and the spins started along c. All the others leave it out.", "Without a U, r²SCAN+rVV10 can turn an insulating oxide or halide with moments into a metal.", "The magnetic orders were compared without spin–orbit coupling, which is strong on Ir, and can change which is lowest.", "r²SCAN+rVV10 can give a metal moments that are too large, or that the real one lacks, and can choose the wrong order."], "caution": "Some of these results are doubtful; see the notes after them.", "structure": {"cell": {"a": 6.923, "c": 9.828}, "sites": [["K", "4d", 0, 0.5, 0.25], ["Ir", "2a", 0, 0, 0], ["Br", "4e", 0, 0, 0.2508], ["Cl", "8h", 0.2376, 0.2376, 0]], "relaxed_in": "r²SCAN+rVV10", "starting_structure": "a calculated one from the Alexandria database"}, "values": {"magnetic_order": "ferromagnetic", "kind_of_order_is_decided_in_this_method": true, "net_moment_μB_per_formula_unit": 1.0, "magnetisation_T": 0.049, "site_moments_μB": {"Ir": 0.51, "Br": 0.05, "Cl": 0.05}, "spin_polarisation_at_fermi_level_percent": -99, "whole_band_gap_of_the_insulating_spin_eV": 1.97, "with_spin_orbit": {"sizes_of_spin_moments_μB": {"Ir": 0.12}, "net_spin_moment_μB_per_formula_unit": 0.26}, "without_it_on_the_same_k_points": {"sizes_of_spin_moments_μB": {"Ir": 0.51}, "net_spin_moment_μB_per_formula_unit": 1.0}, "list_of_orders": [{"order": "parallel spins", "energy_meV_per_magnetic_atom": 0}, {"order": "spins opposed in 1/4 of the Ir–Ir pairs at 6.93 Å", "energy_meV_per_magnetic_atom": 15.9}, {"order": "spins opposed in half of the Ir–Ir pairs at 6.93 Å", "energy_meV_per_magnetic_atom": 24}, {"order": "no moments", "energy_meV_per_magnetic_atom": 33}]}, "ground_state": {"method": "r²SCAN+rVV10", "program": "The DFT code, and the DFT code for spin–orbit coupling, in r²SCAN's locally collinear form", "energy_above_hull_meV_per_atom": 7}, "notes_on_the_results": {"notes": ["By their coarse meshes of k-points, the list's energies can be several meV off.", "The polarisation is averaged over about 0.1 eV, and is negative since it favours the minority spin.", "This is the lowest state found from eight collinear starts. The list's distances and energies, per Ir, are from rougher runs with fewer k-points, on the structure relaxed from parallel spins. With the full k-points, and relaxed only where that promised a gain, the best other state of short period (spins opposed in half of the pairs at 6.93 Å) lies 25 meV per Ir higher. An order that turns over less often, as with two layers up and two down, or unevenly, as with one spin in four, lies closer to parallel spins, at +10.1 meV per Ir with the full k-points, but isn't counted as the best other state. The list leaves out further states, from +38 up.", "The Ir ions lie on a symmetry axis and, by a rough count from the net moment, may have their d level partly filled. Uniform strains that split it led to no clearly lower state, but no run started from a Jahn–Teller distortion that alternates from ion to ion. So r²SCAN+rVV10 could have missed a gap that needs such a distortion, or an order of the orbitals or charges.", "It is a half-metal, with its gap in the majority spin.", "Spin–orbit coupling takes the ground state's density of states at the Fermi level from 0.55 to 0.09 per eV per atom. So large a change may come from a sharp peak, and is then unreliable.", "With spin–orbit coupling, Ir's spin density can point many ways within each atom, and r²SCAN has no unique form for that. The run with it takes the locally collinear form, which follows the spin's direction at each point. The gap and Ir's spin can depend strongly on that choice, and on the code. The projected form, which is the DFT code's default and takes only the spin along one axis, tends to give narrower gaps, and the multicollinear form wider ones. None is known to be the most accurate.", "The integral of the spin density's size, whatever its direction, is 1.05 μB per formula unit with the coupling and 1.06 without it."]}}